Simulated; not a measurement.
{"formula": "GaAsO4", "space_group": "P3_121", "property": "relaxed structure and ground state", "method": {"name": "PBE", "program": "dft", "in_general": "The crystal is relaxed with density functional theory in a plane-wave PAW code, using PBE, a GGA functional, with spin. DFT starts from a learned potential's guess (PET-MAD or PET-OMat) where that lies near the starting structure, and from the starting structure too where the guess goes far. A few collinear magnetic orders are tried wherever a moment survives, and the relaxation keeps the starting symmetry unless such an order lowers it. All this is at 0 K, for perfectly ordered crystals, without zero-point energy, spin–orbit coupling, a Hubbard U or long-range dispersion forces."}, "structure": {"cell": {"a": 5.115, "c": 11.631}, "sites": [["Ga", "3a", 0.4558, 0, "1/3"], ["As", "3b", 0.4553, 0, "5/6"], ["O", "6c", 0.0866, 0.6893, 0.2827], ["O", "6c", 0.1105, 0.7095, 0.7938]], "relaxed_in": "PBE", "starting_structure": "a measured one from the Crystallography Open Database", "before_relaxation": {"space_group": "P3_121", "cell": {"a": 4.993, "c": 11.366}, "sites": [["Ga", "3a", 0.4504, 0, "1/3"], ["As", "3b", 0.4499, 0, "5/6"], ["O", "6c", 0.091, 0.6915, 0.2859], ["O", "6c", 0.0955, 0.6965, 0.7912]]}}, "values": {"volume_Å3_per_atom": 14.64, "density_g_per_cm3": 3.94, "formation_energy_eV_per_atom": -1.47, "band_gap_eV": 3.18, "least_direct_gap_eV": 3.25, "magnetic_order": "none"}, "measured": ["Measured at 293 K: a = 4.993 Å and c = 11.366 Å (Revue de Chimie Minerale 20, 338, 1983; COD 1518033). The relaxed volume is 7.4% larger. In the measured cell, the relaxed fractional coordinates put every atom within 0.08 Å of its measured place."], "notes_on_the_results": {"notes": ["Relaxed GaAsO₄: space group P3_121, 18 atoms in the primitive cell, 14.64 Å³ per atom, 3.94 g/cm³", "Neighbours: Ga has 4 O (2 at 1.85 and 2 at 1.86 Å) [GaO₄ tetrahedron, angles 105 to 114°]. As has 4 O at 1.71 Å [AsO₄ tetrahedron, angles 106 to 113°]. O1 has 1 As at 1.71 Å and 1 Ga at 1.85 Å (As–O–Ga 130°). O2 has 1 As at 1.71 Å and 1 Ga at 1.86 Å (As–O–Ga 130°).", "Formation energy: −1.470 eV per atom, from α-Ga (space group Cmce), grey As (space group R-3m) and O₂ molecules.", "Magnetism: no moments survive from a start with parallel spins.", "Band gap (PBE): 3.18 eV, indirect, from K to Γ. The least direct gap is 3.25 eV, at Γ."]}, "run_times": {"this_calculation": ["PBE single point, 2 runs (18 atoms): 10 s (50 k-points, spin-polarised) and 15 s (243 k-points) on 4 vCPUs (AMD EPYC).", "PBE relaxation (18 atoms, 50 k-points, 7 steps): 14 s on 4 vCPUs (AMD EPYC).", "PBE single point with band energies, 2 runs (18 atoms, 50 k-points): 9 s (bands at 12 k-points) and 16 s (bands at 52 k-points) on 4 vCPUs (AMD EPYC).", "Together these used 4.3 vCPU-minutes."]}}